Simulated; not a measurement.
{"formula": "CaMg6Cu6", "space_group": "Immm", "property": "optical response and colour of a metal", "method": {"name": "r²SCAN", "program": "dft", "known_error": "In our tests on 21 metals, its reflectance near 633 nm missed the measured one by 4 percentage points in the median, but by 19 to 28 in copper, TiN and AuAl₂, and in an earlier test by 38 in VN."}, "notes": ["The spectrum is that of independent particles, without local fields or spin–orbit coupling. The free electrons' damping isn't calculated, but taken as 0.1 eV. The transitions between bands are smeared by 0.1 eV, and their lifetimes, which would smooth peaks and dips, are left out.", "A reflectance is a flat surface's at normal incidence, and the colour is that of its mirror reflection in daylight. They and ε are means over polarisations. The film is free-standing and has that mean ε, and the sunlight is AM1.5G. The sphere is far smaller than the wavelength, and a value for a range is a mean over photon energy.", "r²SCAN puts the filled d bands of Cu too high, so any transitions from them begin too low, in a true metal by some tenths of an eV.", "The lowest plasmon is taken as the first energy at which ε₁ rises through zero with an ε₂ under 2, or under 5 if that zero is sharp. The strongest peak of energy loss can lie far higher. Over 8 eV ε₁ often grazes zero, so the plasmon can be many eV wide, and another zero could have counted. Its energy hasn't been tested against measurement."], "structure": {"cell": {"a": 5.172, "b": 9.129, "c": 9.198}, "sites": [["Ca", "2a", 0, 0, 0], ["Mg", "4g", 0, 0.3375, 0], ["Mg", "4i", 0, 0, 0.3477], ["Mg", "4j", 0.5, 0, 0.1903], ["Cu", "4h", 0, 0.268, 0.5], ["Cu", "8k", 0.25, 0.25, 0.25]], "relaxed_in": "r²SCAN", "starting_structure": "a calculated one from the Alexandria database"}, "values": {"unscreened_plasma_energy_of_free_electrons_eV": 5.9, "least_unscreened_plasma_energy_over_polarisations_eV": 5.75, "polarisation_of_plasmon_and_onset": "none, as they are those of the mean ε", "lowest_plasmon_eV": 11.04, "interband_onset_eV": null, "reflectance_percent": {"450 nm": 61, "550 nm": 80, "633 nm": 85, "650 nm": 86}, "permittivity_at_633_nm": {"ε1": -17, "ε2": 6.5}, "interband_ε2": {"0.5 eV": 121, "0.75 eV": 51, "1 eV": 38, "1.25 eV": 24, "1.5 eV": 13, "2 eV": 5.9, "3 eV": 6.6, "5 eV": 3.2}, "plasmonic_quality_−ε1/ε2_at_633_nm": 2.7, "colour_CIELAB": {"L*": 91, "a*": -1, "b*": 14, "C*": 14}, "sunlight_absorbed_by_an_opaque_piece_percent": 18, "daylight_through_a_10_nm_film_percent": 42, "width_of_hyperbolic_range_eV": 0.0, "absorption_of_a_small_sphere_in_water_um2_per_um3": {"400 to 700 nm": 26, "700 to 1350 nm": 1.7}, "mean_interband_ε2_from_800_to_2500_nm": 41}, "ground_state": {"method": "r²SCAN", "program": "dft", "energy_above_hull_meV_per_atom": 42, "magnetic_order": "none"}, "notes_on_the_results": {"notes": ["The free electrons' plasma energy is 5.90 eV (5.8 along a, 6.1 along b and 5.8 along c). With the transitions between bands, the lowest plasmon lies at 11.04 eV, where the mean ε₁ rises through zero and ε₂, with the free electrons' part, is 0.78.", "Up to 8 eV, the mean ε₂ of the transitions between bands has a local peak of 6.6 at 3.1 eV. It is already over 1 at 0.3 eV, the lowest energy that is looked at, so no onset is given. A clear window, in which it stays under 1 just above the plasmon, is looked for only where the plasmon lies under 5 eV.", "At 633 nm, depending on the polarisation, it reflects 85% along a, 88% along b and 83% along c, a contrast of 5 points.", "The absorption of a small sphere of it in water has no strong, clear peak between 0.5 and 5 eV, but rises to 165 μm² per μm³ by 5 eV. The sphere's plasmon needs ε₁ near −3.5 and a small ε₂."]}, "run_times": {"this_property": ["r²SCAN single point with independent-particle optics (13 atoms, 320 k-points, 80-point k-mesh for the optics, 164 bands, k·p interpolation between the k-points): 2.0 min on 4 vCPUs (AMD EPYC)."]}}